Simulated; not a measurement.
{"material": "amorphous SiO₂/largely crystalline HfO₂ with an oxide layer of 75% Y and 25% W", "family": "dipole layers between amorphous silica and largely crystalline hafnia", "design": {"dopant": "Y", "codopant": "W", "share": 25}, "added_cations_1e14_per_cm2": {"W": 1.81, "Y": 5.44}, "method": "Learned potentials made this structure. NEP89 quenched the two films, and PET-MAD relaxed them, and then, with every mass set to 25 u, melted the middle of the stack at 5000 K, held it at 3200 K for 4.5 ps, cooled it to 1400 K in 9 ps and then to 100 K, and relaxed it. r²SCAN at 500 eV (PAW, Γ point, dipole correction) then relaxed it for up to 12 steps, towards 0.12 eV/Å. Atoms tagged 0 stayed where the potentials put them, and those tagged 2 moved as one body. The undoped stacks' and crystalline oxides' values were calculated beforehand in the DFT code, with the same PAW files. A threshold shift is the vacuum step of a blank, which is the same stack with a layer of HfO₂, less this stack's.", "check_against_measurements": "This method missed its check: for six elements, differences between mean shifts were 0.32 V off, where 0.25 was allowed and predicting no change gives 0.44. That supports a large change's direction, and not its size. The other quantities are unchecked. No measured shift was compared for W. Measured with Y alone, in other stacks: −0.14 V for 0.1 nm of its oxide, and −0.22 V for 0.7 nm (Zheng et al., IEEE Transactions on Electron Devices, 2022).", "limits": "There is no silicon channel, gate metal or fixed charge, and the layer was put at the interface by hand. The potentials have no explicit long-range electrostatics. PET-MAD's energies favour large dipoles more than r²SCAN's do, so it probably exaggerates differences between layers. The slab's free faces can set its gap. The melt's height is fixed by an assumed volume for each oxide, which the added thickness mostly repeats.", "note": "This is one small glass. Its step scatters from glass to glass by 0.6 to 1.2 V, depending on the layer, so only the mean of many is a prediction. A state's shares are as the DFT code divides it among the atoms, and another division would give other shares.", "zero_of_the_shifts": "The blank only adds HfO₂ to HfO₂, which should shift nothing, yet its vacuum step lies 0.26 ± 0.05 V from that of the stack with no layer, for an unknown cause. So the zero of these shifts is unsure by about that much, and those from the blank were mostly more negative than the measured ones.", "threshold_shift_of_all_cells_V": {"mean": -0.401, "standard_error": 0.072, "cells": 128, "mean_from_the_stack_with_no_layer": -0.137}, "r2SCAN": {"vacuum_step_hafnia_less_silica_eV": -1.096, "slab_gap_eV": 3.043, "highest_filled_state_shares": {"Si": 0.0, "O": 0.95, "Hf": 0.05, "W": 0.0, "Y": 0.0}, "lowest_empty_state_shares": {"Si": 0.02, "O": 0.39, "Hf": 0.01, "W": 0.57, "Y": 0.0}, "threshold_shift_V": -1.209, "largest_force_left_eV_per_angstrom": 0.068, "dopants": {"W": {"effective_coordination_number": 4.68, "oxygen_bond_angstrom": 1.854, "share_of_its_oxygens_on_Si": 0.2, "share_of_its_oxygens_on_Hf": 0.4}, "Y": {"effective_coordination_number": 5.3, "oxygen_bond_angstrom": 2.255, "share_of_its_oxygens_on_Si": 0.26, "share_of_its_oxygens_on_Hf": 0.65}}, "Si_O_Si_bridges": 44, "oxygens_on_one_Si": 8, "O_O_bonds": 0}, "structure_from_the_learned_potentials": {"cell_angstrom": [10.5, 10.5, 30.0], "elements": "Si O Si Si Si O O Si O O Si O O O O O Si O Si O O O O Si O Si Si O O O O Si O O O Si Si Si O O O Si Si Si Si O Si O O O O O O Si O O Si O O O O O O O O O Si O O Si O O Hf Hf O O O O Hf O Hf O O O O O O O Hf O O O O Hf Hf O O O Hf Hf O O Hf Hf O O O Hf O O O O O O O Hf Hf O Hf O O O O O O O O Hf O Hf O Hf Hf O O Hf O Hf O Hf O Hf Hf O O O O O O O W O Y O Y Y W Y O O O O O Y O Y O", "tags": "00010100000110000111010101100011010000111011011010101100001101001110101121222121112211121121222212212221221122112221221111221112121121122122111111111111111111111111111", "positions_angstrom": [[4.517, 4.554, 6.456], [3.075, 4.313, 7.15], [4.161, 9.939, 6.473], [7.637, 8.291, 12.98], [8.043, 7.101, 6.539], [4.111, 0.615, 10.545], [4.951, 3.144, 5.8], [3.866, 0.668, 8.954], [1.1, 3.578, 8.816], [8.564, 9.489, 8.905], [5.426, 1.963, 6.817], [9.702, 0.358, 11.202], [8.924, 10.318, 18.718], [9.339, 2.092, 8.544], [1.422, 2.11, 6.709], [8.844, 5.83, 5.942], [1.598, 0.598, 7.29], [6.238, 9.094, 12.999], [3.347, 0.61, 11.989], [8.161, 8.761, 11.501], [9.036, 8.365, 6.601], [3.301, 5.435, 10.671], [6.899, 2.22, 7.382], [8.796, 5.899, 13.465], [2.257, 0.732, 8.768], [4.76, 5.899, 11.269], [9.187, 9.479, 10.485], [7.51, 6.721, 8.036], [4.508, 1.939, 8.171], [8.569, 0.456, 6.648], [4.611, 8.267, 14.812], [0.326, 7.268, 11.531], [5.689, 4.797, 7.563], [4.92, 0.277, 15.552], [2.621, 10.382, 6.254], [6.006, 6.187, 8.335], [9.541, 4.578, 6.658], [8.461, 1.982, 7.163], [4.619, 7.204, 12.235], [5.716, 6.08, 9.962], [0.029, 8.537, 10.612], [9.264, 9.726, 7.437], [1.856, 5.571, 11.336], [5.17, 9.291, 16.078], [1.624, 3.633, 7.263], [1.74, 0.622, 11.896], [0.214, 0.669, 12.49], [5.227, 0.574, 6.002], [3.679, 6.191, 16.585], [0.638, 4.596, 6.399], [0.508, 5.984, 10.484], [5.017, 7.252, 7.614], [10.48, 10.337, 13.829], [4.752, 8.544, 13.19], [9.304, 4.631, 8.292], [4.519, 5.859, 5.465], [5.155, 7.275, 5.988], [0.322, 10.137, 7.482], [9.9, 6.931, 12.813], [3.742, 9.738, 12.762], [6.736, 7.377, 5.604], [1.839, 7.024, 12.156], [4.384, 8.617, 5.567], [4.37, 9.854, 8.113], [7.432, 6.636, 12.96], [9.765, 3.392, 10.722], [10.346, 3.611, 12.19], [8.979, 3.137, 6.141], [0.042, 8.849, 16.862], [10.008, 3.449, 9.176], [1.345, 4.283, 12.193], [9.151, 4.43, 12.898], [3.713, 2.914, 23.015], [1.953, 6.477, 20.287], [8.957, 1.504, 22.529], [3.716, 1.542, 24.489], [1.966, 4.032, 22.712], [3.721, 0.123, 20.668], [0.215, 2.918, 23.01], [5.433, 10.471, 18.785], [5.48, 1.255, 20.443], [8.816, 5.566, 15.048], [5.462, 1.504, 22.529], [3.711, 6.802, 24.46], [9.147, 5.064, 18.083], [0.191, 2.651, 20.825], [7.236, 2.604, 20.881], [1.968, 9.289, 22.701], [5.448, 6.515, 20.394], [0.532, 3.457, 16.844], [7.214, 4.363, 24.533], [9.046, 2.578, 18.788], [3.71, 4.36, 24.535], [0.217, 8.172, 22.981], [5.462, 5.51, 24.099], [8.962, 4.029, 22.718], [3.95, 3.689, 17.054], [3.72, 9.598, 24.519], [8.967, 0.248, 24.107], [0.159, 9.214, 19.056], [5.462, 4.03, 22.723], [0.216, 4.362, 24.528], [7.217, 8.169, 22.985], [3.729, 3.792, 19.16], [0.213, 6.802, 24.453], [5.459, 6.757, 22.507], [3.771, 2.639, 20.886], [8.95, 6.589, 20.409], [5.471, 9.287, 22.704], [1.966, 6.762, 22.503], [7.209, 0.099, 20.558], [2.01, 2.562, 18.989], [7.211, 1.544, 24.49], [0.218, 9.6, 24.519], [0.216, 1.543, 24.48], [8.934, 1.252, 20.364], [3.718, 8.17, 22.982], [7.211, 6.802, 24.461], [0.263, 3.762, 19.007], [3.618, 7.879, 20.817], [6.73, 3.867, 16.813], [8.126, 1.546, 15.996], [8.958, 6.759, 22.503], [7.22, 9.599, 24.524], [3.669, 5.36, 20.537], [8.864, 7.773, 18.766], [0.212, 7.915, 20.744], [1.965, 5.51, 24.091], [0.153, 5.369, 20.341], [7.211, 2.916, 23.016], [1.932, 10.263, 18.868], [7.121, 9.208, 19.036], [8.964, 5.51, 24.094], [2.018, 5.019, 18.565], [7.279, 7.969, 20.833], [5.469, 0.248, 24.108], [1.97, 1.506, 22.527], [2.141, 4.598, 16.448], [8.966, 9.287, 22.702], [1.969, 0.248, 24.105], [5.46, 7.927, 19.038], [1.936, 1.185, 20.433], [3.745, 9.202, 19.191], [0.94, 6.194, 16.125], [10.44, 2.217, 12.961], [7.269, 5.481, 20.508], [2.94, 3.9, 14.558], [6.654, 6.543, 16.692], [5.34, 5.206, 18.68], [5.451, 2.537, 18.875], [5.382, 5.35, 16.611], [8.376, 8.578, 14.386], [5.965, 1.681, 16.687], [5.633, 2.581, 14.529], [8.915, 3.54, 16.179], [9.163, 10.174, 15.542], [4.463, 3.526, 13.67], [2.147, 7.931, 16.459], [6.68, 9.272, 16.792], [5.092, 4.581, 12.235], [3.816, 2.04, 12.693], [5.261, 5.008, 14.829], [1.956, 7.764, 18.704], [7.246, 3.916, 19.065], [3.941, 8.97, 17.134], [9.246, 6.871, 16.734], [0.146, 0.116, 20.59]]}, "structure_after_r2SCAN": {"cell_angstrom": [10.5, 10.5, 30.0], "elements": "Si O Si Si Si O O Si O O Si O O O O O Si O Si O O O O Si O Si Si O O O O Si O O O Si Si Si O O O Si Si Si Si O Si O O O O O O Si O O Si O O O O O O O O O Si O O Si O O Hf Hf O O O O Hf O Hf O O O O O O O Hf O O O O Hf Hf O O O Hf Hf O O Hf Hf O O O Hf O O O O O O O Hf Hf O Hf O O O O O O O O Hf O Hf O Hf Hf O O Hf O Hf O Hf O Hf Hf O O O O O O O W O Y O Y Y W Y O O O O O Y O Y O", "tags": "00010100000110000111010101100011010000111011011010101100001101001110101121222121112211121121222212212221221122112221221111221112121121122122111111111111111111111111111", "positions_angstrom": [[4.517, 4.554, 6.456], [3.075, 4.313, 7.15], [4.161, 9.939, 6.473], [7.56, 8.234, 12.82], [8.043, 7.101, 6.539], [4.102, 0.608, 10.532], [4.951, 3.144, 5.8], [3.866, 0.668, 8.954], [1.1, 3.578, 8.816], [8.564, 9.489, 8.905], [5.426, 1.963, 6.817], [9.608, 0.429, 11.141], [8.779, 10.553, 18.219], [9.339, 2.092, 8.544], [1.422, 2.11, 6.709], [8.844, 5.83, 5.942], [1.598, 0.598, 7.29], [6.176, 9.058, 12.716], [3.234, 0.571, 11.912], [8.184, 8.738, 11.412], [9.036, 8.365, 6.601], [3.231, 5.558, 10.354], [6.899, 2.22, 7.382], [8.75, 5.899, 13.285], [2.257, 0.732, 8.768], [4.657, 5.901, 11.091], [9.187, 9.52, 10.448], [7.51, 6.721, 8.036], [4.508, 1.939, 8.171], [8.569, 0.456, 6.648], [4.627, 8.264, 14.582], [0.293, 7.295, 11.414], [5.689, 4.797, 7.563], [4.885, 0.357, 15.126], [2.621, 10.382, 6.254], [6.006, 6.187, 8.335], [9.541, 4.578, 6.658], [8.461, 1.982, 7.163], [4.516, 7.164, 12.082], [5.754, 6.09, 9.93], [0.062, 8.629, 10.573], [9.264, 9.726, 7.437], [1.808, 5.606, 11.081], [5.087, 9.405, 15.739], [1.624, 3.633, 7.263], [1.634, 0.491, 11.786], [0.14, 0.664, 12.42], [5.227, 0.574, 6.002], [3.482, 6.371, 16.221], [0.638, 4.596, 6.399], [0.426, 6.05, 10.31], [5.017, 7.252, 7.614], [10.29, 10.345, 13.733], [4.697, 8.518, 12.978], [9.304, 4.631, 8.292], [4.519, 5.859, 5.465], [5.155, 7.275, 5.988], [0.322, 10.137, 7.482], [9.86, 6.946, 12.684], [3.633, 9.68, 12.633], [6.736, 7.377, 5.604], [1.796, 6.986, 12.014], [4.384, 8.617, 5.567], [4.37, 9.854, 8.113], [7.39, 6.579, 12.696], [9.702, 3.38, 10.703], [10.417, 3.6, 12.108], [8.979, 3.137, 6.141], [-0.111, 9.004, 16.514], [10.008, 3.449, 9.176], [1.397, 4.266, 11.903], [9.276, 4.426, 12.879], [3.544, 3.1, 22.561], [1.798, 6.682, 19.877], [8.787, 1.689, 22.075], [3.546, 1.728, 24.035], [1.796, 4.218, 22.258], [3.565, 0.317, 20.226], [0.045, 3.104, 22.556], [5.282, 10.695, 18.326], [5.321, 1.442, 20.008], [8.608, 5.611, 14.856], [5.292, 1.69, 22.075], [3.541, 6.988, 24.006], [8.962, 5.395, 17.959], [-0.01, 2.841, 20.374], [7.082, 2.788, 20.431], [1.799, 9.475, 22.247], [5.283, 6.728, 19.966], [0.309, 3.738, 16.503], [7.044, 4.548, 24.079], [8.862, 2.818, 18.302], [3.54, 4.546, 24.081], [0.047, 8.358, 22.527], [5.292, 5.696, 23.645], [8.792, 4.215, 22.264], [3.776, 3.882, 16.681], [3.55, 9.784, 24.065], [8.797, 0.434, 23.653], [0.011, 9.409, 18.64], [5.292, 4.216, 22.269], [0.046, 4.548, 24.074], [7.047, 8.355, 22.531], [3.548, 4.004, 18.776], [0.043, 6.988, 23.999], [5.29, 6.943, 22.053], [3.589, 2.817, 20.451], [8.795, 6.735, 19.924], [5.301, 9.473, 22.25], [1.796, 6.948, 22.049], [7.066, 0.298, 20.113], [1.835, 2.783, 18.568], [7.041, 1.73, 24.036], [0.048, 9.786, 24.065], [0.046, 1.729, 24.026], [8.772, 1.464, 19.891], [3.548, 8.356, 22.528], [7.041, 6.988, 24.007], [0.088, 4.013, 18.649], [3.456, 8.078, 20.376], [6.549, 4.049, 16.447], [7.86, 1.662, 15.663], [8.788, 6.944, 22.05], [7.051, 9.785, 24.07], [3.508, 5.557, 20.149], [8.685, 8.022, 18.35], [0.043, 8.105, 20.288], [1.796, 5.696, 23.638], [0.042, 5.562, 20.029], [7.041, 3.102, 22.562], [1.778, 10.482, 18.422], [6.982, 9.385, 18.636], [8.794, 5.696, 23.64], [1.836, 5.242, 18.189], [7.109, 8.154, 20.382], [5.299, 0.434, 23.654], [1.8, 1.692, 22.073], [1.947, 4.818, 16.079], [8.796, 9.473, 22.248], [1.799, 0.434, 23.651], [5.297, 8.148, 18.609], [1.779, 1.381, 19.982], [3.579, 9.402, 18.764], [0.768, 6.41, 15.706], [10.554, 2.23, 12.898], [7.074, 5.684, 20.13], [2.709, 4.011, 14.271], [6.457, 6.701, 16.298], [5.154, 5.418, 18.279], [5.265, 2.76, 18.489], [5.182, 5.519, 16.227], [8.244, 8.477, 14.266], [5.719, 1.851, 16.362], [5.477, 2.709, 14.268], [8.715, 3.581, 15.877], [8.837, 10.265, 15.396], [4.249, 3.583, 13.426], [1.962, 8.155, 16.043], [6.606, 9.397, 16.436], [4.902, 4.512, 11.94], [3.592, 2.02, 12.597], [5.026, 5.137, 14.448], [1.81, 7.983, 18.285], [7.053, 4.14, 18.683], [3.785, 9.176, 16.723], [9.082, 7.065, 16.353], [-0.024, 0.325, 20.14]]}, "run_times": ["melt and quench of 2 cells with the learned potential PET-MAD, 64 runs (167 atoms): 2,083 to 6,681 s each on 4 vCPUs (AMD EPYC, Intel Xeon).", "r²SCAN relaxation, 128 runs (167 atoms): 107 to 625 s each on 16 vCPUs (AMD EPYC, Intel Xeon).", "HSE06 single point, 4 runs (167 atoms): 434 to 575 s each on 16 vCPUs (AMD EPYC)."]}